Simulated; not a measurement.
{"material": "amorphous Al₈₀Hf₂₀ oxide", "family": "amorphous high-κ oxides", "design": {"base": "Al", "second": "Hf", "second_percent": 20, "third": null, "third_percent": 0, "fourth": null, "fourth_percent": 0, "nitrogen": 0}, "nominal_atomic_percent": {"Al": 30.77, "Hf": 7.69, "O": 61.54}, "method": "One cell of this glass, which learned potentials quenched from the melt and DFT then relaxed. One cell's values scatter about the glass's. Springs kept the hot anions from pairing. So fast a quench leaves more disorder than a real glass has, and the composition may really crystallise or unmix. VASP then calculated the cells in r²SCAN+rVV10 at one k-point, without spin. A cell counts as relaxed if no force is over 0.15 eV/Å. A learned potential proposes how the ions follow a strain or a field, and directions in which it slides are pinned. That can leave one cell's modulus a fifth too high. The moduli are Voigt's averages, an upper bound. Neighbours are counted within 1.32 times the cation's usual distance to its three nearest anions, and their means are over the cations. The mean bond length averages each kind of bond's median. The formation energy is from the elements' crystals and molecules, whose runs had their own cutoff and k-meshes, with no correction. The electrons' responses are plain r²SCAN's. The spectrum is of independent electrons on a finer mesh, with the empty bands raised by HSE06's shift. Tauc's line is fitted where α is 30,000 to 200,000 per cm, and no gap is given where it ends well below the cells' lowest transitions. The index is at 633 nm, from ε∞ in a finite field, with that spectrum's dispersion.", "check_against_measurements": {"summary": "Against measurements on dense films and bulk glasses of oxides and oxynitrides, this method's mean error, and its root-mean-square error in a change, were: density 1% low and 5% (45 cases); Young's modulus 18% low and 21% (29 cases); index 1% high and 3% (34 cases); dielectric constant κ 3% low and 37% (76 cases); Tauc gap 13% low and 23% (31 cases, and 1 with no value). Over amorphous materials of all sorts, they were 1% high and 2% for 50 bond lengths, and 1% high and 13% for 53 coordination numbers. No formation energy or thermal conductivity was compared.", "properties": {"density": {"bar": "met", "least_change_taken_as_resolved": "12%"}, "Young's modulus": {"bar": "missed, with an error in a change of 21% (23% among films), against a bar of 11% and 64% for predicting no change", "least_change_taken_as_resolved": "26%"}, "refractive index": {"bar": "missed, with an error in a change of 4.1% among films, against a bar of 3.5% and 19% for predicting no change", "least_change_taken_as_resolved": "7%"}, "dielectric constant κ": {"bar": "missed, with an error in a change of 37% (45% among films), against a bar of 15% and 90% for predicting no change", "least_change_taken_as_resolved": "57%"}, "Tauc gap": {"bar": "missed, with an error in a change of 23%, against a bar of 9% and 39% for predicting no change", "least_change_taken_as_resolved": "26%"}, "mean bond length": {"bar": "missed, with an error in a change of 2.7% among films, against a bar of 2% and 22% for predicting no change", "least_change_taken_as_resolved": "4%"}, "mean coordination number": {"bar": "missed, with an error in a change of 13% (15% among films), against a bar of 10% and 69% for predicting no change", "least_change_taken_as_resolved": "17%"}}}, "atoms_in_the_cell": {"Al": 30, "Hf": 7, "O": 59}, "density_g_per_cm3": 4.667, "youngs_modulus_gpa": 160.626, "mean_coordination": 4.919, "mean_bond_length_angstrom": 1.882, "formation_energy_ev_per_atom": -3.328, "static_dielectric_constant": 10.782, "refractive_index": 1.764, "tauc_gap_ev": 6.131, "bulk_modulus_gpa": 125.573, "shear_modulus_gpa": 62.412, "electronic_dielectric_constant": 3.055, "hse06_gap_between_levels_at_gamma_ev": 5.7, "failures": [], "structure_from_the_learned_potential": {"cubic_cell_side_angstrom": 10.212, "positions_angstrom": {"Al": [[9.602, 7.398, 6.934], [4.538, 6.148, 4.821], [4.919, 9.088, 5.095], [5.368, 4.884, 8.836], [9.036, 0.204, 6.511], [7.987, 1.888, 0.651], [3.098, 6.505, 10.185], [9.906, 4.017, 1.539], [1.505, 4.362, 9.837], [7.421, 4.967, 6.471], [3.626, 0.004, 9.524], [2.287, 9.791, 3.968], [4.479, 7.459, 7.65], [0.198, 0.941, 3.405], [3.898, 4.927, 2.115], [0.027, 6.936, 10.141], [2.479, 2.092, 1.528], [9.692, 5.474, 4.562], [6.805, 4.756, 1.323], [5.373, 2.252, 0.246], [9.273, 2.614, 5.352], [6.497, 9.395, 0.122], [1.835, 9.022, 1.381], [7.517, 6.88, 9.095], [9.494, 9.835, 1.157], [6.099, 9.886, 7.717], [6.749, 4.259, 3.9], [4.411, 8.194, 2.221], [9.569, 8.736, 4.247], [7.937, 2.159, 8.124]], "Hf": [[7.807, 7.421, 2.31], [6.991, 0.862, 3.407], [5.16, 2.713, 6.18], [1.973, 9.341, 7.022], [0.705, 1.516, 8.836], [1.99, 3.833, 4.112], [2.474, 4.759, 7.087]], "O": [[1.515, 3.355, 8.354], [0.722, 9.911, 4.852], [0.83, 0.034, 0.277], [9.484, 2.155, 7.018], [3.683, 1.703, 0.315], [5.18, 0.897, 6.723], [3.151, 3.279, 2.581], [3.395, 8.667, 8.303], [6.791, 2.253, 9.449], [5.519, 4.095, 0.173], [9.492, 7.064, 3.774], [9.162, 2.153, 9.507], [6.117, 8.542, 1.612], [9.186, 7.978, 0.949], [1.993, 0.944, 2.814], [3.323, 5.422, 3.805], [5.552, 4.427, 2.584], [1.03, 2.899, 0.791], [6.368, 1.617, 1.634], [2.516, 0.716, 8.341], [1.092, 7.632, 6.767], [7.051, 3.279, 6.99], [7.651, 0.463, 7.547], [0.2, 10.149, 7.636], [0.025, 5.203, 0.264], [2.745, 8.526, 2.916], [0.278, 9.372, 2.597], [1.022, 4.936, 5.603], [9.119, 1.263, 2.167], [5.023, 7.643, 4.021], [3.209, 3.266, 5.643], [8.835, 6.001, 6.191], [0.517, 2.389, 4.401], [6.812, 5.643, 8.037], [5.548, 8.503, 6.641], [0.29, 4.626, 3.081], [7.278, 6.252, 0.498], [6.687, 8.387, 8.892], [1.612, 7.518, 0.415], [8.903, 8.722, 5.961], [8.427, 4.068, 4.83], [2.874, 4.822, 0.61], [8.192, 3.593, 1.358], [8.599, 1.028, 4.859], [5.35, 0.012, 3.884], [4.395, 3.947, 7.732], [3.538, 9.27, 0.795], [4.141, 6.633, 1.484], [8.013, 9.182, 3.369], [3.777, 6.365, 6.418], [6.28, 2.571, 4.405], [5.989, 5.127, 5.302], [2.001, 5.793, 8.738], [5.378, 0.164, 9.352], [9.233, 7.138, 8.66], [4.552, 6.433, 9.07], [7.997, 0.033, 0.339], [7.585, 5.561, 2.93], [3.232, 9.561, 5.421]]}}, "structure_relaxed_by_dft": {"cubic_cell_side_angstrom": 10.223, "positions_angstrom": {"Al": [[9.618, 7.395, 6.941], [4.537, 6.143, 4.823], [4.928, 9.078, 5.096], [5.369, 4.901, 8.847], [9.04, 0.191, 6.519], [7.981, 1.889, 0.649], [3.098, 6.509, 10.195], [9.912, 4.011, 1.535], [1.508, 4.366, 9.842], [7.424, 4.978, 6.484], [3.624, 0.007, 9.526], [2.293, 9.803, 3.97], [4.466, 7.466, 7.652], [0.207, 0.949, 3.411], [3.897, 4.929, 2.112], [0.026, 6.939, 10.149], [2.478, 2.094, 1.521], [9.704, 5.472, 4.558], [6.809, 4.769, 1.329], [5.373, 2.272, 0.251], [9.283, 2.618, 5.37], [6.501, 9.406, 0.127], [1.835, 9.032, 1.377], [7.527, 6.889, 9.106], [9.502, 9.846, 1.17], [6.101, 9.902, 7.733], [6.757, 4.263, 3.905], [4.411, 8.196, 2.21], [9.592, 8.741, 4.247], [7.943, 2.161, 8.135]], "Hf": [[7.823, 7.428, 2.315], [7.02, 0.875, 3.409], [5.17, 2.731, 6.188], [1.967, 9.362, 7.015], [0.691, 1.523, 8.83], [1.993, 3.837, 4.115], [2.475, 4.759, 7.094]], "O": [[1.514, 3.36, 8.357], [0.732, 9.924, 4.862], [0.825, 0.04, 0.288], [9.502, 2.153, 7.037], [3.687, 1.704, 0.311], [5.19, 0.924, 6.76], [3.15, 3.28, 2.579], [3.388, 8.683, 8.3], [6.786, 2.243, 9.454], [5.532, 4.111, 0.173], [9.507, 7.065, 3.776], [9.163, 2.153, 9.526], [6.118, 8.55, 1.616], [9.2, 7.99, 0.945], [1.999, 0.953, 2.821], [3.319, 5.426, 3.803], [5.553, 4.434, 2.592], [1.029, 2.904, 0.786], [6.368, 1.627, 1.638], [2.505, 0.723, 8.351], [1.097, 7.644, 6.772], [7.073, 3.287, 7.0], [7.657, 0.465, 7.551], [0.193, 10.152, 7.64], [0.026, 5.205, 0.265], [2.756, 8.546, 2.912], [0.289, 9.382, 2.606], [1.024, 4.945, 5.599], [9.132, 1.273, 2.182], [5.027, 7.639, 4.022], [3.212, 3.275, 5.649], [8.844, 6.001, 6.195], [0.523, 2.384, 4.426], [6.813, 5.655, 8.047], [5.545, 8.519, 6.658], [0.285, 4.618, 3.08], [7.301, 6.259, 0.502], [6.72, 8.406, 8.905], [1.611, 7.525, 0.414], [8.92, 8.721, 5.962], [8.441, 4.068, 4.827], [2.877, 4.821, 0.605], [8.192, 3.595, 1.358], [8.609, 1.029, 4.879], [5.403, 0.007, 3.923], [4.405, 3.96, 7.74], [3.533, 9.276, 0.782], [4.14, 6.635, 1.481], [8.042, 9.197, 3.36], [3.783, 6.367, 6.421], [6.299, 2.576, 4.41], [5.989, 5.121, 5.314], [2.009, 5.798, 8.75], [5.376, 0.148, 9.363], [9.246, 7.129, 8.667], [4.552, 6.449, 9.079], [7.999, 0.036, 0.364], [7.584, 5.571, 2.937], [3.244, 9.563, 5.417]]}}, "run_times": ["melt and quench on the learned potential PET-MAD-S 1.6 (with VASP's single points, to correct its pressure), 6 runs (96 to 99 atoms): 2,692 to 5,822 s each on 4 vCPUs (AMD EPYC, Intel Xeon).", "r²SCAN+rVV10 relaxation in VASP, 6 runs (96 to 99 atoms): 263 to 454 s each on 16 vCPUs (AMD EPYC).", "r²SCAN response to a field in VASP, 4 runs (96 to 99 atoms): 753 to 1,265 s each on 16 vCPUs (AMD EPYC).", "r²SCAN+rVV10 force constants in VASP, 4 runs (96 to 99 atoms): 501 to 796 s each on 16 vCPUs (AMD EPYC).", "r²SCAN+rVV10 elastic constants in VASP, 6 runs (96 to 99 atoms): 636 to 995 s each on 16 vCPUs (AMD EPYC, Intel Xeon).", "HSE06 levels in VASP, 4 runs (96 to 99 atoms): 103 to 195 s each on 16 vCPUs (AMD EPYC, Intel Xeon).", "r²SCAN optical spectrum in VASP, 4 runs (96 to 99 atoms): 310 to 921 s each on 16 vCPUs (AMD EPYC, Intel Xeon)."]}